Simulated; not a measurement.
{"formula": "Ce3Si6N11", "space_group": "P4bm", "property": "band gap and magnetic moments under pressure", "method": {"name": "r²SCAN, from cells of slightly less and more volume with the shape and atoms relaxed, at 0 K", "program": "dft", "known_error": "In our tests of r²SCAN on nine mostly stiff crystals without moments, the gap's dE/d ln V was on average 1.0 eV from the measured one and its dE/dP 7 meV per GPa, though a soft crystal's error per GPa can be many times that, and those tests say nothing of a magnet's slopes."}, "notes": ["The remaining notes are on the crystal's structure and ground state.", "r²SCAN leaves the 4f electron of trivalent Ce at the Fermi level, which can make an insulator a metal. A partly filled 4f shell has several states in r²SCAN, and a calculation can end in one that is up to 0.1 eV per atom above the lowest.", "Beside the open 4f shell of trivalent Ce, Eu or Yb, the gap in r²SCAN usually opens at the 4f levels, and was 4 to 8 times too narrow in our tests on five oxides.", "r²SCAN can choose the wrong magnetic order, or give one to a crystal that really has none."], "caution": "Some of these results are doubtful; see the notes after them.", "structure": {"cell": {"a": 10.133, "c": 4.853}, "sites": [["Ce", "2a", 0, 0, 0], ["Ce", "4c", 0.1805, 0.6805, 0.0052], ["Si", "4c", 0.3827, 0.8827, 0.0469], ["Si", "8d", 0.0787, 0.2093, 0.5357], ["N", "2b", 0.5, 0, 0.0719], ["N", "4c", 0.3465, 0.8465, 0.7], ["N", "8d", 0.0749, 0.2312, 0.1832], ["N", "8d", 0.0797, 0.8215, 0.6457]], "relaxed_in": "r²SCAN", "starting_structure": "a calculated one from the Materials Project"}, "values": {"gap_slope_with_pressure_meV_per_GPa": -16.6, "gap_slope_with_log_volume_eV": 2.64, "least_direct_gap_slope_with_log_volume_eV": 2.64, "log_moment_slope_with_log_volume": 0.12, "hydrostatic_bulk_modulus_GPa": 160}, "ground_state": {"method": "r²SCAN", "program": "dft", "energy_above_hull_meV_per_atom": 0, "band_gap_eV": 0.66, "magnetic_order": "ferromagnetic", "kind_of_order_is_decided_in_this_method": false}, "notes_on_the_results": {"notes": ["With 2% less and more volume (steps of 0.02 in ln V), and the shape and atoms relaxed, in the same magnetic order, the pressure changes by +3.29 and −3.10 GPa, which is a bulk modulus of 160 GPa. Each 1% of volume changes a by 0.29% and c by 0.42%.", "The r²SCAN gap changes by −52 meV when squeezed and by +53 meV when stretched, so dE/d ln V is 2.64 eV and dE/dP is −16.6 meV per GPa.", "The gap stays direct, so the least direct gap has nearly the same slope.", "The integral of the spin density's size, which is 0.16 μB per atom, changes by −0.24% when squeezed and by +0.24% when stretched, so d ln m/d ln V is 0.12. The net moment doesn't change.", "Its elastic constants didn't settle whether the structure is mechanically stable, and these results are for it with its symmetry kept.", "The remaining notes are on the crystal's structure and ground state.", "A distortion to a lower symmetry shifts atoms by up to 0.01 Å, which is averaged out in the structure that is given."]}, "run_times": {"this_property": ["r²SCAN relaxation in a fixed cell, with its SCF unconverged, 4 runs (40 atoms, 72 k-points, spin-polarised): 5.5 to 6.4 min each on 16 vCPUs (AMD EPYC), summing to 23 min.", "r²SCAN relaxation in a fixed cell, 4 runs (40 atoms, 72 k-points, spin-polarised): from 7.7 min (1 step) to 22 min (8 steps) on 32 vCPUs (AMD EPYC), summing to 68 min.", "r²SCAN relaxation in a fixed cell, 2 runs (40 atoms, 72 k-points, spin-polarised): 13 min (6 steps) and 14 min (7 steps) on 16 vCPUs (AMD EPYC).", "r²SCAN single point with band energies, 3 runs (40 atoms, 72 k-points, spin-polarised): from 5.8 min (bands at 14 k-points) to 11 min (bands at 24 k-points) on 16 vCPUs (AMD EPYC), summing to 23 min.", "r²SCAN single point with band energies, with its SCF unconverged (40 atoms, 72 k-points, bands at 14 k-points, spin-polarised): 6.5 min on 16 vCPUs (AMD EPYC).", "Together these used 58 vCPU-hours."]}}